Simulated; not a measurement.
{"formula": "LaCu6", "space_group": "P2_1/c", "property": "orbital make-up of the electronic states", "method": {"name": "r²SCAN, with Löwdin's projections of the states", "program": "our DFT code", "known_error": "In our tests on 61 crystals, our DFT code and VASP agreed within 0.05 eV on a centre and 1 point on a share nine times in ten, but another choice of orbitals often changes a share by 10 to 60% of itself, and typically moves a centre by 0.1 eV, or by 0.3 for an early metal's d and 0.7 for a metal's p."}, "notes": ["Our DFT code projects the states on free atoms' orbitals, made orthogonal by Löwdin's method, and our own script averages over energy, so counts and shares are approximate.", "A shell's centre is the mean energy of the middle 80% of its filled states, over all its element's atoms, and its marks are the means around their 10% and 90% points. Its count includes its share of the bonds, so a formally empty shell has one too.", "Energies are from the Fermi level, and states are counted down to −12 eV, or −17 for La 5d. A shell may have gaps between its marks, so its centre is a mean and needn't be a level. Weight in a distant band can pull a mark far out, and the centre too.", "Densities of states are of both spins, and are converged to about 5%, except beside narrow peaks and in dips. Those at the Fermi level are averaged over about 0.1 eV, so beside a steep edge they take in its tail.", "The d shell of La is wide enough to take in part of the neighbours' states, so its weight in the filled states and at the Fermi level can be too high.", "The f shell of La is empty in the free atom, so its count is mixed in from other states, and its weight in the filled states and at the Fermi level depends much on the projection."], "caution": "Some of these results are doubtful; see the notes after them.", "structure": {"cell": {"a": 5.09, "b": 10.154, "c": 8.086, "beta": 93.63}, "sites": [["La", "4e", 0.2264, 0.063, 0.2366], ["Cu", "4e", -0.0038, 0.1927, 0.57], ["Cu", "4e", 0.2528, 0.7536, 0.1817], ["Cu", "4e", 0.269, 0.1413, 0.8468], ["Cu", "4e", 0.2515, 0.5154, 0.0978], ["Cu", "4e", 0.3065, 0.5986, 0.4395], ["Cu", "4e", 0.4902, 0.1865, 0.5591]], "relaxed_in": "r²SCAN", "starting_structure": "a measured one from the Crystallography Open Database"}, "values": {"filled_shells": {"La 5d": {"electrons_per_atom": 2.7, "centre_eV": -2.77, "lower_mark_eV": -5.4, "upper_mark_eV": -0.3}, "La 4f": {"electrons_per_atom": 0.2, "centre_eV": -2.31, "lower_mark_eV": -4.3, "upper_mark_eV": -0.2}, "Cu 3d": {"electrons_per_atom": 9.7, "centre_eV": -3.01, "lower_mark_eV": -4.2, "upper_mark_eV": -2.0}}, "states_at_the_fermi_level_per_eV_per_atom": 0.42, "mean_states_per_eV_per_atom_in_ranges_from_the_fermi_level": {"−1.5 to 0 eV": 0.43, "−0.3 to 0 eV": 0.41, "0 to 0.3 eV": 0.37, "0 to 1.5 eV": 0.39}, "shares_at_the_fermi_level_percent": {"La 5d": 29, "Cu 3d": 20, "La 4f": 4, "the rest": 47}, "states_at_the_fermi_level_per_eV_per_atom_of_its_element": {"La 5d": 0.85, "La 4f": 0.11, "Cu 3d": 0.097}}, "ground_state": {"method": "r²SCAN", "program": "our DFT code", "energy_above_hull_meV_per_atom": 11, "magnetic_order": "none"}, "notes_on_the_results": {"notes": ["Within 1.5 eV of the Fermi level the density of states, per eV and atom and averaged over about 0.1 eV, is highest (0.54) at −1.40 eV. Within 1.5 eV of the Fermi level it is lowest (0.31) at +1.20 eV.", "The rest of the states lies in shells that aren't named, such as most elements' outer s, or in no orbital, as between the atoms. At the Fermi level it is so large that the named shells are a poor description. Most metals' empty p shells aren't projected on, so their neighbours' counts and shares take in part of that weight."]}, "run_times": {"this_property": ["Our DFT code, r²SCAN single point with density of states (28 atoms, 140 k-points, 728-point k-mesh for the density of states): 4.1 min on 16 vCPUs (AMD EPYC)."]}}